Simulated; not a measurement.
{"material": "amorphous Si₀.₈In₀.₂O₁.₉ on 4H-SiC", "family": "amorphous insulators on GaN and silicon carbide", "design": {"channel": "4H-SiC", "host": "Si", "guest": "In", "share": 0.2, "nitrogen": 0}, "what": "one periodic stack of amorphous Si₀.₈In₀.₂O₁.₉ and 4H-SiC(0001), with two interfaces", "formula": "In8C120H24O88Si152", "method": "Quenched from the melt with the learned potential PET-MAD, and partly relaxed in r²SCAN with the channel's inner planes held. The barriers use this stack's line-up, HSE06 edges for the channel, and dielectric-dependent PBE0 edges for the vibrating glass. The channel is two mirrored halves, whose backs are capped with hydrogen and face each other across a gap.", "check_against_measurements": {"summary": "Barriers for holes were compared with 18 photoemission values from three groups, mostly of simple oxides on GaN. A change of insulator within one group's values was 0.63 eV off, against 1.03 eV for predicting no change, but among the metal oxides alone it was hardly better than predicting no change. Barriers for electrons failed the same check (1.6 eV off, no better than no change), and oxynitrides, the interface's own dipole and the other properties are unchecked.", "properties": {"barrier for holes": {"bar": "missed, with an error in a change of 0.63 eV, where 0.5 was allowed and predicting no change gives 1.03", "least_change_taken_as_resolved": "0.65 eV"}}, "failed": {"barrier for electrons": "an error in a change of 1.63 eV, against a bar of 0.50 and 1.60 for predicting no change"}}, "known_limit": "Against 12 measured cases on GaN and SiC, ten of this method's conduction edges were within about 0.8 eV, as often high as low. MgO's was about 3 eV too low, and that of an oxide of Al and Ti 1.5 eV too high. So a change in the barrier for electrons between insulators was no better than predicting none.", "caveats": ["By our own rule, a cell is partly crystallised if its cations' strongest Bragg peak is over half a perfect crystal's. Glassy ones have 0.15 to 0.4 of it, and some lie between.", "The hybrid's gaps of these glasses can miss those of real films by about 2 eV either way. Silica's is 9.9 eV against a measured 8.9 (Afanas'ev and Stesmans, 2000), and MgO's barriers on GaN are 2.3 eV for holes and 0.1 for electrons, against a measured 1.2 and 2.8 (Supardan and colleagues, 2019)."], "against_photoemission": "This very pair wasn't compared. In the check's SiO₂ on 4H-SiC, the insulator's conduction edge over the channel's valence edge is 0.13 eV above one group's measured value, and the barrier for holes is 0.88 eV above one group's measured value. This design may miss by another amount.", "quench_ps": 13.8, "partly_crystallised": false, "strongest_bragg_peak_of_the_cations": 0.198, "barriers_ev": {"electrons": 0.847, "holes": 3.108}, "r2scan_gap_at_one_k_point_ev": 2.653, "largest_force_left_ev_angstrom": 0.121, "structure_from_learned_potential": {"lattice_angstrom": [[9.228, 5.328, 0.0], [-9.228, 5.328, 0.0], [0.0, 0.0, 47.576]], "sites_fractional": [["Si", 0.9999, 0.4969, 0.5768], ["Si", 0.1643, 0.8367, 0.5747], ["Si", 0.0025, 0.0104, 0.5776], ["Si", 0.1748, 0.3341, 0.576], ["Si", 0.328, 0.6714, 0.5798], ["Si", 0.3342, 0.1678, 0.574], ["Si", 0.506, 0.5085, 0.5763], ["Si", 0.6685, 0.8346, 0.5754], ["Si", 0.4975, 0.002, 0.5751], ["Si", 0.6638, 0.3352, 0.5771], ["Si", 0.8348, 0.6699, 0.5749], ["Si", 0.8291, 0.1713, 0.5756], ["C", 0.1637, 0.6674, 0.5638], ["C", 0.3323, 0.0009, 0.561], ["C", 0.1684, 0.1678, 0.5619], ["C", 0.336, 0.5074, 0.5647], ["C", 0.4983, 0.8335, 0.5644], ["C", 0.4993, 0.3378, 0.5631], ["C", 0.6688, 0.6696, 0.5612], ["C", 0.8335, 0.0048, 0.5637], ["C", 0.6632, 0.1689, 0.5624], ["C", 0.8343, 0.5003, 0.5636], ["C", 0.9995, 0.8401, 0.5633], ["C", 0.0035, 0.333, 0.5632], ["Si", 0.1663, 0.6664, 0.5236], ["Si", 0.3332, 0.0001, 0.5223], ["Si", 0.1665, 0.1664, 0.5227], ["Si", 0.3339, 0.5021, 0.5239], ["Si", 0.499, 0.8326, 0.5238], ["Si", 0.5001, 0.3344, 0.5232], ["Si", 0.6668, 0.6668, 0.5225], ["Si", 0.8336, 0.0009, 0.5235], ["Si", 0.6658, 0.167, 0.523], ["Si", 0.8335, 0.4997, 0.5235], ["Si", 0.9998, 0.8351, 0.5233], ["Si", 0.0008, 0.3332, 0.5233], ["C", 0.1667, 0.5, 0.51], ["C", 0.3333, 0.8333, 0.51], ["C", 0.1667, 1.0, 0.51], ["C", 0.3333, 0.3333, 0.51], ["C", 0.5, 0.6667, 0.51], ["C", 0.5, 0.1667, 0.51], ["C", 0.6667, 0.5, 0.51], ["C", 0.8333, 0.8333, 0.51], ["C", 0.6667, 1.0, 0.51], ["C", 0.8333, 0.3333, 0.51], ["C", 0.0, 0.6667, 0.51], ["C", 0.0, 0.1667, 0.51], ["Si", 0.1667, 0.5, 0.4702], ["Si", 0.3333, 0.8333, 0.4702], ["Si", 0.1667, 1.0, 0.4702], ["Si", 0.3333, 0.3333, 0.4702], ["Si", 0.5, 0.6667, 0.4702], ["Si", 0.5, 0.1667, 0.4702], ["Si", 0.6667, 0.5, 0.4702], ["Si", 0.8333, 0.8333, 0.4702], ["Si", 0.6667, 1.0, 0.4702], ["Si", 0.8333, 0.3333, 0.4702], ["Si", 0.0, 0.6667, 0.4702], ["Si", 0.0, 0.1667, 0.4702], ["C", 0.1667, 0.6667, 0.4569], ["C", 0.3333, 0.0, 0.4569], ["C", 0.1667, 0.1667, 0.4569], ["C", 0.3333, 0.5, 0.4569], ["C", 0.5, 0.8333, 0.4569], ["C", 0.5, 0.3333, 0.4569], ["C", 0.6667, 0.6667, 0.4569], ["C", 0.8333, 0.0, 0.4569], ["C", 0.6667, 0.1667, 0.4569], ["C", 0.8333, 0.5, 0.4569], ["C", 0.0, 0.8333, 0.4569], ["C", 0.0, 0.3333, 0.4569], ["Si", 0.1667, 0.6667, 0.4172], ["Si", 0.3333, 0.0, 0.4172], ["Si", 0.1667, 0.1667, 0.4172], ["Si", 0.3333, 0.5, 0.4172], ["Si", 0.5, 0.8333, 0.4172], ["Si", 0.5, 0.3333, 0.4172], ["Si", 0.6667, 0.6667, 0.4172], ["Si", 0.8333, 0.0, 0.4172], ["Si", 0.6667, 0.1667, 0.4172], ["Si", 0.8333, 0.5, 0.4172], ["Si", 0.0, 0.8333, 0.4172], ["Si", 0.0, 0.3333, 0.4172], ["C", 1.0, 0.5, 0.4041], ["C", 0.1667, 0.8333, 0.4041], ["C", 0.0, 0.0, 0.4041], ["C", 0.1667, 0.3333, 0.4041], ["C", 0.3333, 0.6667, 0.4041], ["C", 0.3333, 0.1667, 0.4041], ["C", 0.5, 0.5, 0.4041], ["C", 0.6667, 0.8333, 0.4041], ["C", 0.5, 1.0, 0.4041], ["C", 0.6667, 0.3333, 0.4041], ["C", 0.8333, 0.6667, 0.4041], ["C", 0.8333, 0.1667, 0.4041], ["Si", 1.0, 0.5, 0.3643], ["Si", 0.1667, 0.8333, 0.3643], ["Si", 0.0, 0.0, 0.3643], ["Si", 0.1667, 0.3333, 0.3643], ["Si", 0.3333, 0.6667, 0.3643], ["Si", 0.3333, 0.1667, 0.3643], ["Si", 0.5, 0.5, 0.3643], ["Si", 0.6667, 0.8333, 0.3643], ["Si", 0.5, 1.0, 0.3643], ["Si", 0.6667, 0.3333, 0.3643], ["Si", 0.8333, 0.6667, 0.3643], ["Si", 0.8333, 0.1667, 0.3643], ["C", 0.1667, 0.6667, 0.3511], ["C", 0.3333, 0.0, 0.3511], ["C", 0.1667, 0.1667, 0.3511], ["C", 0.3333, 0.5, 0.3511], ["C", 0.5, 0.8333, 0.3511], ["C", 0.5, 0.3333, 0.3511], ["C", 0.6667, 0.6667, 0.3511], ["C", 0.8333, 0.0, 0.3511], ["C", 0.6667, 0.1667, 0.3511], ["C", 0.8333, 0.5, 0.3511], ["C", 0.0, 0.8333, 0.3511], ["C", 0.0, 0.3333, 0.3511], ["H", 0.1667, 0.6667, 0.3286], ["H", 0.3333, 0.0, 0.3286], ["H", 0.1667, 0.1667, 0.3286], ["H", 0.3333, 0.5, 0.3286], ["H", 0.5, 0.8333, 0.3286], ["H", 0.5, 0.3333, 0.3286], ["H", 0.6667, 0.6667, 0.3286], ["H", 0.8333, 0.0, 0.3286], ["H", 0.6667, 0.1667, 0.3286], ["H", 0.8333, 0.5, 0.3286], ["H", 0.0, 0.8333, 0.3286], ["H", 0.0, 0.3333, 0.3286], ["Si", 0.9981, 0.5011, 0.9997], ["Si", 0.1675, 0.8403, 0.0002], ["Si", 0.9989, 0.0033, 0.0001], ["Si", 0.1668, 0.3274, 0.9971], ["Si", 0.332, 0.6736, 0.998], ["Si", 0.3405, 0.1731, 0.0024], ["Si", 0.5015, 0.5041, 0.0019], ["Si", 0.667, 0.8369, 0.0006], ["Si", 0.5054, 0.0033, 0.9995], ["Si", 0.6667, 0.3377, 0.0011], ["Si", 0.8339, 0.6719, 0.9987], ["Si", 0.8317, 0.1661, 0.9997], ["C", 0.1655, 0.6703, 0.0122], ["C", 0.3376, 0.0028, 0.0129], ["C", 0.1684, 0.1672, 0.0133], ["C", 0.3295, 0.502, 0.0108], ["C", 0.4986, 0.8342, 0.0133], ["C", 0.5031, 0.3389, 0.0158], ["C", 0.6684, 0.6712, 0.0132], ["C", 0.8338, 0.0023, 0.014], ["C", 0.6683, 0.1708, 0.0133], ["C", 0.8339, 0.5046, 0.0129], ["C", 0.9998, 0.8368, 0.0128], ["C", 0.0019, 0.3334, 0.0113], ["Si", 0.1667, 0.6673, 0.0525], ["Si", 0.3344, 0.0002, 0.0529], ["Si", 0.1666, 0.1671, 0.053], ["Si", 0.3317, 0.5002, 0.0521], ["Si", 0.4993, 0.8331, 0.0528], ["Si", 0.5007, 0.3342, 0.0541], ["Si", 0.6675, 0.6677, 0.0529], ["Si", 0.8334, 0.0004, 0.0531], ["Si", 0.6669, 0.1672, 0.0529], ["Si", 0.8334, 0.5011, 0.0527], ["Si", 0.9996, 0.8338, 0.0527], ["Si", 0.0006, 0.333, 0.0521], ["C", 0.1667, 0.5, 0.066], ["C", 0.3333, 0.8333, 0.066], ["C", 0.1667, 1.0, 0.066], ["C", 0.3333, 0.3333, 0.066], ["C", 0.5, 0.6667, 0.066], ["C", 0.5, 0.1667, 0.066], ["C", 0.6667, 0.5, 0.066], ["C", 0.8333, 0.8333, 0.066], ["C", 0.6667, 1.0, 0.066], ["C", 0.8333, 0.3333, 0.066], ["C", 0.0, 0.6667, 0.066], ["C", 0.0, 0.1667, 0.066], ["Si", 0.1667, 0.5, 0.1058], ["Si", 0.3333, 0.8333, 0.1058], ["Si", 0.1667, 1.0, 0.1058], ["Si", 0.3333, 0.3333, 0.1058], ["Si", 0.5, 0.6667, 0.1058], ["Si", 0.5, 0.1667, 0.1058], ["Si", 0.6667, 0.5, 0.1058], ["Si", 0.8333, 0.8333, 0.1058], ["Si", 0.6667, 1.0, 0.1058], ["Si", 0.8333, 0.3333, 0.1058], ["Si", 0.0, 0.6667, 0.1058], ["Si", 0.0, 0.1667, 0.1058], ["C", 0.1667, 0.6667, 0.1191], ["C", 0.3333, 0.0, 0.1191], ["C", 0.1667, 0.1667, 0.1191], ["C", 0.3333, 0.5, 0.1191], ["C", 0.5, 0.8333, 0.1191], ["C", 0.5, 0.3333, 0.1191], ["C", 0.6667, 0.6667, 0.1191], ["C", 0.8333, 0.0, 0.1191], ["C", 0.6667, 0.1667, 0.1191], ["C", 0.8333, 0.5, 0.1191], ["C", 0.0, 0.8333, 0.1191], ["C", 0.0, 0.3333, 0.1191], ["Si", 0.1667, 0.6667, 0.1588], ["Si", 0.3333, 0.0, 0.1588], ["Si", 0.1667, 0.1667, 0.1588], ["Si", 0.3333, 0.5, 0.1588], ["Si", 0.5, 0.8333, 0.1588], ["Si", 0.5, 0.3333, 0.1588], ["Si", 0.6667, 0.6667, 0.1588], ["Si", 0.8333, 0.0, 0.1588], ["Si", 0.6667, 0.1667, 0.1588], ["Si", 0.8333, 0.5, 0.1588], ["Si", 0.0, 0.8333, 0.1588], ["Si", 0.0, 0.3333, 0.1588], ["C", 1.0, 0.5, 0.1719], ["C", 0.1667, 0.8333, 0.1719], ["C", 0.0, 0.0, 0.1719], ["C", 0.1667, 0.3333, 0.1719], ["C", 0.3333, 0.6667, 0.1719], ["C", 0.3333, 0.1667, 0.1719], ["C", 0.5, 0.5, 0.1719], ["C", 0.6667, 0.8333, 0.1719], ["C", 0.5, 1.0, 0.1719], ["C", 0.6667, 0.3333, 0.1719], ["C", 0.8333, 0.6667, 0.1719], ["C", 0.8333, 0.1667, 0.1719], ["Si", 1.0, 0.5, 0.2117], ["Si", 0.1667, 0.8333, 0.2117], ["Si", 0.0, 0.0, 0.2117], ["Si", 0.1667, 0.3333, 0.2117], ["Si", 0.3333, 0.6667, 0.2117], ["Si", 0.3333, 0.1667, 0.2117], ["Si", 0.5, 0.5, 0.2117], ["Si", 0.6667, 0.8333, 0.2117], ["Si", 0.5, 1.0, 0.2117], ["Si", 0.6667, 0.3333, 0.2117], ["Si", 0.8333, 0.6667, 0.2117], ["Si", 0.8333, 0.1667, 0.2117], ["C", 0.1667, 0.6667, 0.2249], ["C", 0.3333, 0.0, 0.2249], ["C", 0.1667, 0.1667, 0.2249], ["C", 0.3333, 0.5, 0.2249], ["C", 0.5, 0.8333, 0.2249], ["C", 0.5, 0.3333, 0.2249], ["C", 0.6667, 0.6667, 0.2249], ["C", 0.8333, 0.0, 0.2249], ["C", 0.6667, 0.1667, 0.2249], ["C", 0.8333, 0.5, 0.2249], ["C", 0.0, 0.8333, 0.2249], ["C", 0.0, 0.3333, 0.2249], ["H", 0.1667, 0.6667, 0.2474], ["H", 0.3333, 0.0, 0.2474], ["H", 0.1667, 0.1667, 0.2474], ["H", 0.3333, 0.5, 0.2474], ["H", 0.5, 0.8333, 0.2474], ["H", 0.5, 0.3333, 0.2474], ["H", 0.6667, 0.6667, 0.2474], ["H", 0.8333, 0.0, 0.2474], ["H", 0.6667, 0.1667, 0.2474], ["H", 0.8333, 0.5, 0.2474], ["H", 0.0, 0.8333, 0.2474], ["H", 0.0, 0.3333, 0.2474], ["O", 0.0067, 0.8795, 0.7548], ["O", 0.4908, 0.277, 0.7861], ["O", 0.6484, 0.3433, 0.9666], ["O", 0.2856, 0.5123, 0.6564], ["O", 0.3397, 0.255, 0.8769], ["O", 0.1344, 0.6209, 0.9221], ["Si", 0.012, 0.2881, 0.8967], ["O", 0.2609, 0.6224, 0.8392], ["O", 0.4689, 0.9981, 0.6093], ["Si", 0.4251, 0.308, 0.8157], ["In", 0.7353, 0.4167, 0.7958], ["O", 0.8531, 0.8683, 0.7994], ["In", 0.3135, 0.4801, 0.8551], ["O", 0.2482, 0.6385, 0.7273], ["O", 0.1743, 0.0586, 0.7112], ["O", 0.7137, 0.8653, 0.7137], ["Si", 0.6892, 0.6833, 0.6231], ["O", 0.9011, 0.238, 0.87], ["O", 0.4808, 0.7855, 0.6566], ["O", 0.0137, 0.1578, 0.9155], ["Si", 0.8696, 0.7768, 0.775], ["O", 0.8521, 0.5391, 0.9232], ["O", 0.5935, 0.4386, 0.8258], ["In", 0.622, 0.7948, 0.8954], ["O", 0.8154, 0.1903, 0.6094], ["O", 0.4588, 0.3689, 0.6739], ["O", 0.9383, 0.3501, 0.9183], ["O", 0.6583, 0.3349, 0.6108], ["O", 0.4961, 0.1486, 0.8998], ["Si", 0.4379, 0.1919, 0.755], ["O", 0.3693, 0.1989, 0.9687], ["O", 0.2774, 0.6796, 0.7841], ["O", 0.1615, 0.2928, 0.9625], ["O", 0.3355, 0.1489, 0.6091], ["O", 0.5937, 0.201, 0.671], ["Si", 0.3326, 0.6409, 0.7559], ["O", 0.7256, 0.7002, 0.7544], ["O", 0.6614, 0.1431, 0.8399], ["O", 0.5425, 0.5977, 0.8643], ["O", 0.8266, 0.6786, 0.609], ["O", 0.8222, 0.3451, 0.7679], ["Si", 0.6197, 0.732, 0.7352], ["O", 0.6677, 0.8547, 0.9665], ["Si", 0.9181, 0.3263, 0.6303], ["Si", 0.5046, 0.3473, 0.9558], ["O", 0.2001, 0.3194, 0.6096], ["O", 0.5694, 0.1713, 0.7449], ["O", 0.0132, 0.8122, 0.9208], ["In", 0.4999, 0.9759, 0.671], ["O", 0.1615, 0.1583, 0.6605], ["Si", 0.4888, 0.2942, 0.8939], ["O", 0.6713, 0.9813, 0.9186], ["Si", 0.3111, 0.6685, 0.649], ["O", 0.016, 0.0451, 0.6119], ["Si", 0.672, 0.9971, 0.9514], ["Si", 0.7441, 0.2413, 0.7421], ["O", 0.4133, 0.9016, 0.7089], ["Si", 0.1662, 0.914, 0.9349], ["Si", 0.574, 0.9679, 0.8451], ["Si", 0.3017, 0.7108, 0.9304], ["O", 0.3175, 0.479, 0.7559], ["O", 0.5058, 0.4901, 0.968], ["Si", 0.1505, 0.9423, 0.7354], ["O", 0.3046, 0.6792, 0.6138], ["In", 0.8949, 0.0068, 0.8308], ["O", 0.9872, 0.4961, 0.966], ["Si", 0.9733, 0.4988, 0.9322], ["O", 0.5071, 0.7568, 0.7535], ["Si", 0.3858, 0.9843, 0.8909], ["Si", 0.7551, 0.2598, 0.6818], ["Si", 0.2549, 0.7631, 0.7059], ["Si", 0.2421, 0.106, 0.8575], ["Si", 0.1403, 0.169, 0.6944], ["O", 0.4675, 0.9215, 0.8728], ["O", 0.0038, 0.256, 0.6453], ["O", 0.5086, 0.5788, 0.7165], ["O", 0.4102, 0.7001, 0.91], ["O", 0.9712, 0.1086, 0.7022], ["O", 0.351, 0.1493, 0.8303], ["O", 0.3265, 0.3786, 0.8186], ["O", 0.8779, 0.6397, 0.7899], ["O", 0.1972, 0.0779, 0.9302], ["O", 0.7408, 0.0945, 0.6844], ["O", 0.3272, 0.6924, 0.9635], ["In", 0.9807, 0.6573, 0.831], ["O", 0.4292, 0.3157, 0.7373], ["O", 0.2901, 0.0388, 0.7564], ["O", 0.8117, 0.1422, 0.9655], ["O", 0.1821, 0.7997, 0.8206], ["O", 0.4866, 0.3631, 0.9233], ["O", 0.7954, 0.3318, 0.7124], ["O", 0.9968, 0.0137, 0.9656], ["O", 0.6933, 0.6806, 0.656], ["O", 0.8651, 0.4168, 0.8308], ["O", 0.8182, 0.6613, 0.852], ["O", 0.0809, 0.0651, 0.8519], ["Si", 0.2987, 0.7444, 0.8162], ["O", 0.1757, 0.8587, 0.609], ["Si", 0.3664, 0.4194, 0.7292], ["O", 0.9057, 0.1919, 0.8168], ["Si", 0.8409, 0.2545, 0.8395], ["O", 0.2347, 0.333, 0.7074], ["O", 0.1388, 0.8035, 0.7193], ["O", 0.4667, 0.8817, 0.8191], ["O", 0.8366, 0.6868, 0.9648], ["O", 0.5297, 0.0023, 0.9652], ["Si", 0.6529, 0.5388, 0.8563], ["In", 0.4868, 0.5683, 0.6706], ["In", 0.5157, 0.2963, 0.6423], ["O", 0.3053, 0.8884, 0.9206], ["O", 0.9985, 0.4728, 0.6111], ["O", 0.5387, 0.5336, 0.6106], ["O", 0.1726, 0.8583, 0.966], ["O", 0.6781, 0.8192, 0.6094], ["O", 0.2496, 0.9758, 0.8744], ["O", 0.732, 0.7062, 0.9137], ["Si", 0.0987, 0.1914, 0.6322], ["O", 0.3389, 0.0143, 0.6541], ["O", 0.2185, 0.709, 0.6723], ["Si", 0.3212, 0.994, 0.6217], ["O", 0.6899, 0.9148, 0.854], ["Si", 0.8494, 0.6879, 0.9302], ["Si", 0.8054, 0.0409, 0.7107], ["Si", 0.094, 0.1426, 0.9429], ["O", 0.1727, 0.3989, 0.8871], ["O", 0.8566, 0.3673, 0.6576], ["O", 0.7828, 0.1119, 0.7389], ["O", 0.6309, 0.4092, 0.8772]]}, "structure_after_r2scan": {"lattice_angstrom": [[9.228, 5.328, 0.0], [-9.228, 5.328, 0.0], [0.0, 0.0, 47.576]], "sites_fractional": [["Si", 0.9988, 0.4939, 0.577], ["Si", 0.1639, 0.8336, 0.5748], ["Si", 0.0015, 0.0073, 0.5772], ["Si", 0.1734, 0.3311, 0.5759], ["Si", 0.3276, 0.6674, 0.5794], ["Si", 0.3333, 0.1654, 0.574], ["Si", 0.5051, 0.5059, 0.5764], ["Si", 0.6687, 0.8327, 0.5755], ["Si", 0.4976, 0.9992, 0.5749], ["Si", 0.6631, 0.3324, 0.5773], ["Si", 0.8345, 0.6676, 0.575], ["Si", 0.8287, 0.1683, 0.5754], ["C", 0.1631, 0.6647, 0.564], ["C", 0.332, 0.9986, 0.5611], ["C", 0.1678, 0.1654, 0.5618], ["C", 0.3351, 0.5042, 0.5647], ["C", 0.4983, 0.831, 0.5644], ["C", 0.4989, 0.3356, 0.5633], ["C", 0.6684, 0.6675, 0.5613], ["C", 0.8329, 0.0024, 0.5635], ["C", 0.663, 0.1667, 0.5624], ["C", 0.8337, 0.4982, 0.5638], ["C", 0.9994, 0.8375, 0.5634], ["C", 0.0029, 0.331, 0.5632], ["Si", 0.1659, 0.6658, 0.5236], ["Si", 0.333, 0.9997, 0.5223], ["Si", 0.1664, 0.166, 0.5227], ["Si", 0.3338, 0.5013, 0.5239], ["Si", 0.4992, 0.8322, 0.5238], ["Si", 0.5, 0.3341, 0.5233], ["Si", 0.6667, 0.6665, 0.5226], ["Si", 0.8335, 0.0005, 0.5234], ["Si", 0.6657, 0.1667, 0.523], ["Si", 0.8333, 0.4992, 0.5236], ["Si", 0.9999, 0.8346, 0.5233], ["Si", 0.0008, 0.3328, 0.5234], ["C", 0.1667, 0.5, 0.51], ["C", 0.3333, 0.8333, 0.51], ["C", 0.1667, 1.0, 0.51], ["C", 0.3333, 0.3333, 0.51], ["C", 0.5, 0.6667, 0.51], ["C", 0.5, 0.1667, 0.51], ["C", 0.6667, 0.5, 0.51], ["C", 0.8333, 0.8333, 0.51], ["C", 0.6667, 1.0, 0.51], ["C", 0.8333, 0.3333, 0.51], ["C", 0.0, 0.6667, 0.51], ["C", 0.0, 0.1667, 0.51], ["Si", 0.1667, 0.5, 0.4702], ["Si", 0.3333, 0.8333, 0.4702], ["Si", 0.1667, 1.0, 0.4702], ["Si", 0.3333, 0.3333, 0.4702], ["Si", 0.5, 0.6667, 0.4702], ["Si", 0.5, 0.1667, 0.4702], ["Si", 0.6667, 0.5, 0.4702], ["Si", 0.8333, 0.8333, 0.4702], ["Si", 0.6667, 1.0, 0.4702], ["Si", 0.8333, 0.3333, 0.4702], ["Si", 0.0, 0.6667, 0.4702], ["Si", 0.0, 0.1667, 0.4702], ["C", 0.1667, 0.6667, 0.4569], ["C", 0.3333, 0.0, 0.4569], ["C", 0.1667, 0.1667, 0.4569], ["C", 0.3333, 0.5, 0.4569], ["C", 0.5, 0.8333, 0.4569], ["C", 0.5, 0.3333, 0.4569], ["C", 0.6667, 0.6667, 0.4569], ["C", 0.8333, 0.0, 0.4569], ["C", 0.6667, 0.1667, 0.4569], ["C", 0.8333, 0.5, 0.4569], ["C", 0.0, 0.8333, 0.4569], ["C", 0.0, 0.3333, 0.4569], ["Si", 0.1667, 0.6667, 0.4172], ["Si", 0.3333, 0.0, 0.4172], ["Si", 0.1667, 0.1667, 0.4172], ["Si", 0.3333, 0.5, 0.4172], ["Si", 0.5, 0.8333, 0.4172], ["Si", 0.5, 0.3333, 0.4172], ["Si", 0.6667, 0.6667, 0.4172], ["Si", 0.8333, 0.0, 0.4172], ["Si", 0.6667, 0.1667, 0.4172], ["Si", 0.8333, 0.5, 0.4172], ["Si", 0.0, 0.8333, 0.4172], ["Si", 0.0, 0.3333, 0.4172], ["C", 1.0, 0.5, 0.4041], ["C", 0.1667, 0.8333, 0.4041], ["C", 0.0, 0.0, 0.4041], ["C", 0.1667, 0.3333, 0.4041], ["C", 0.3333, 0.6667, 0.4041], ["C", 0.3333, 0.1667, 0.4041], ["C", 0.5, 0.5, 0.4041], ["C", 0.6667, 0.8333, 0.4041], ["C", 0.5, 1.0, 0.4041], ["C", 0.6667, 0.3333, 0.4041], ["C", 0.8333, 0.6667, 0.4041], ["C", 0.8333, 0.1667, 0.4041], ["Si", 1.0, 0.5, 0.3643], ["Si", 0.1667, 0.8333, 0.3643], ["Si", 0.0, 0.0, 0.3643], ["Si", 0.1667, 0.3333, 0.3643], ["Si", 0.3333, 0.6667, 0.3643], ["Si", 0.3333, 0.1667, 0.3643], ["Si", 0.5, 0.5, 0.3643], ["Si", 0.6667, 0.8333, 0.3643], ["Si", 0.5, 1.0, 0.3643], ["Si", 0.6667, 0.3333, 0.3643], ["Si", 0.8333, 0.6667, 0.3643], ["Si", 0.8333, 0.1667, 0.3643], ["C", 0.1667, 0.6667, 0.3511], ["C", 0.3333, 0.0, 0.3511], ["C", 0.1667, 0.1667, 0.3511], ["C", 0.3333, 0.5, 0.3511], ["C", 0.5, 0.8333, 0.3511], ["C", 0.5, 0.3333, 0.3511], ["C", 0.6667, 0.6667, 0.3511], ["C", 0.8333, 0.0, 0.3511], ["C", 0.6667, 0.1667, 0.3511], ["C", 0.8333, 0.5, 0.3511], ["C", 0.0, 0.8333, 0.3511], ["C", 0.0, 0.3333, 0.3511], ["H", 0.1667, 0.6667, 0.3286], ["H", 0.3333, 0.0, 0.3286], ["H", 0.1667, 0.1667, 0.3286], ["H", 0.3333, 0.5, 0.3286], ["H", 0.5, 0.8333, 0.3286], ["H", 0.5, 0.3333, 0.3286], ["H", 0.6667, 0.6667, 0.3286], ["H", 0.8333, 0.0, 0.3286], ["H", 0.6667, 0.1667, 0.3286], ["H", 0.8333, 0.5, 0.3286], ["H", 0.0, 0.8333, 0.3286], ["H", 0.0, 0.3333, 0.3286], ["Si", 0.9977, 0.4981, 0.9997], ["Si", 0.1672, 0.8377, 0.0004], ["Si", 0.9987, 0.0007, 0.0005], ["Si", 0.1661, 0.3247, 0.9973], ["Si", 0.3317, 0.6709, 0.9982], ["Si", 0.3397, 0.1707, 0.0024], ["Si", 0.5009, 0.5019, 0.0015], ["Si", 0.6665, 0.8345, 0.0007], ["Si", 0.5043, 0.0008, 0.9996], ["Si", 0.6664, 0.3356, 0.0011], ["Si", 0.8338, 0.6691, 0.9988], ["Si", 0.8307, 0.1637, 0.9997], ["C", 0.165, 0.6678, 0.0121], ["C", 0.3369, 0.0008, 0.0129], ["C", 0.1682, 0.1651, 0.0134], ["C", 0.3296, 0.5, 0.0107], ["C", 0.498, 0.832, 0.0133], ["C", 0.5024, 0.3371, 0.0156], ["C", 0.668, 0.6687, 0.0129], ["C", 0.8335, 0.0003, 0.0139], ["C", 0.6676, 0.1689, 0.0133], ["C", 0.834, 0.5022, 0.0128], ["C", 0.9995, 0.8344, 0.0129], ["C", 0.0013, 0.331, 0.0113], ["Si", 0.1664, 0.6668, 0.0524], ["Si", 0.3344, 0.9999, 0.0529], ["Si", 0.1666, 0.1666, 0.053], ["Si", 0.3318, 0.4997, 0.052], ["Si", 0.4991, 0.8327, 0.0528], ["Si", 0.5007, 0.3341, 0.054], ["Si", 0.6672, 0.6672, 0.0528], ["Si", 0.8334, 0.0, 0.0531], ["Si", 0.6667, 0.1669, 0.0529], ["Si", 0.8333, 0.5006, 0.0527], ["Si", 0.9995, 0.8332, 0.0527], ["Si", 0.0004, 0.3323, 0.0521], ["C", 0.1667, 0.5, 0.066], ["C", 0.3333, 0.8333, 0.066], ["C", 0.1667, 1.0, 0.066], ["C", 0.3333, 0.3333, 0.066], ["C", 0.5, 0.6667, 0.066], ["C", 0.5, 0.1667, 0.066], ["C", 0.6667, 0.5, 0.066], ["C", 0.8333, 0.8333, 0.066], ["C", 0.6667, 1.0, 0.066], ["C", 0.8333, 0.3333, 0.066], ["C", 0.0, 0.6667, 0.066], ["C", 0.0, 0.1667, 0.066], ["Si", 0.1667, 0.5, 0.1058], ["Si", 0.3333, 0.8333, 0.1058], ["Si", 0.1667, 1.0, 0.1058], ["Si", 0.3333, 0.3333, 0.1058], ["Si", 0.5, 0.6667, 0.1058], ["Si", 0.5, 0.1667, 0.1058], ["Si", 0.6667, 0.5, 0.1058], ["Si", 0.8333, 0.8333, 0.1058], ["Si", 0.6667, 1.0, 0.1058], ["Si", 0.8333, 0.3333, 0.1058], ["Si", 0.0, 0.6667, 0.1058], ["Si", 0.0, 0.1667, 0.1058], ["C", 0.1667, 0.6667, 0.1191], ["C", 0.3333, 0.0, 0.1191], ["C", 0.1667, 0.1667, 0.1191], ["C", 0.3333, 0.5, 0.1191], ["C", 0.5, 0.8333, 0.1191], ["C", 0.5, 0.3333, 0.1191], ["C", 0.6667, 0.6667, 0.1191], ["C", 0.8333, 0.0, 0.1191], ["C", 0.6667, 0.1667, 0.1191], ["C", 0.8333, 0.5, 0.1191], ["C", 0.0, 0.8333, 0.1191], ["C", 0.0, 0.3333, 0.1191], ["Si", 0.1667, 0.6667, 0.1588], ["Si", 0.3333, 0.0, 0.1588], ["Si", 0.1667, 0.1667, 0.1588], ["Si", 0.3333, 0.5, 0.1588], ["Si", 0.5, 0.8333, 0.1588], ["Si", 0.5, 0.3333, 0.1588], ["Si", 0.6667, 0.6667, 0.1588], ["Si", 0.8333, 0.0, 0.1588], ["Si", 0.6667, 0.1667, 0.1588], ["Si", 0.8333, 0.5, 0.1588], ["Si", 0.0, 0.8333, 0.1588], ["Si", 0.0, 0.3333, 0.1588], ["C", 1.0, 0.5, 0.1719], ["C", 0.1667, 0.8333, 0.1719], ["C", 0.0, 0.0, 0.1719], ["C", 0.1667, 0.3333, 0.1719], ["C", 0.3333, 0.6667, 0.1719], ["C", 0.3333, 0.1667, 0.1719], ["C", 0.5, 0.5, 0.1719], ["C", 0.6667, 0.8333, 0.1719], ["C", 0.5, 1.0, 0.1719], ["C", 0.6667, 0.3333, 0.1719], ["C", 0.8333, 0.6667, 0.1719], ["C", 0.8333, 0.1667, 0.1719], ["Si", 1.0, 0.5, 0.2117], ["Si", 0.1667, 0.8333, 0.2117], ["Si", 0.0, 0.0, 0.2117], ["Si", 0.1667, 0.3333, 0.2117], ["Si", 0.3333, 0.6667, 0.2117], ["Si", 0.3333, 0.1667, 0.2117], ["Si", 0.5, 0.5, 0.2117], ["Si", 0.6667, 0.8333, 0.2117], ["Si", 0.5, 1.0, 0.2117], ["Si", 0.6667, 0.3333, 0.2117], ["Si", 0.8333, 0.6667, 0.2117], ["Si", 0.8333, 0.1667, 0.2117], ["C", 0.1667, 0.6667, 0.2249], ["C", 0.3333, 0.0, 0.2249], ["C", 0.1667, 0.1667, 0.2249], ["C", 0.3333, 0.5, 0.2249], ["C", 0.5, 0.8333, 0.2249], ["C", 0.5, 0.3333, 0.2249], ["C", 0.6667, 0.6667, 0.2249], ["C", 0.8333, 0.0, 0.2249], ["C", 0.6667, 0.1667, 0.2249], ["C", 0.8333, 0.5, 0.2249], ["C", 0.0, 0.8333, 0.2249], ["C", 0.0, 0.3333, 0.2249], ["H", 0.1667, 0.6667, 0.2474], ["H", 0.3333, 0.0, 0.2474], ["H", 0.1667, 0.1667, 0.2474], ["H", 0.3333, 0.5, 0.2474], ["H", 0.5, 0.8333, 0.2474], ["H", 0.5, 0.3333, 0.2474], ["H", 0.6667, 0.6667, 0.2474], ["H", 0.8333, 0.0, 0.2474], ["H", 0.6667, 0.1667, 0.2474], ["H", 0.8333, 0.5, 0.2474], ["H", 0.0, 0.8333, 0.2474], ["H", 0.0, 0.3333, 0.2474], ["O", 0.0081, 0.8618, 0.7542], ["O", 0.4905, 0.2566, 0.7857], ["O", 0.6484, 0.3411, 0.9666], ["O", 0.2877, 0.5033, 0.6567], ["O", 0.3403, 0.241, 0.8764], ["O", 0.1351, 0.6125, 0.9219], ["Si", 0.0101, 0.2763, 0.8968], ["O", 0.2611, 0.6019, 0.8381], ["O", 0.4697, 0.9947, 0.6092], ["Si", 0.4265, 0.2897, 0.8152], ["In", 0.736, 0.3962, 0.7956], ["O", 0.8561, 0.8485, 0.799], ["In", 0.3142, 0.4612, 0.8548], ["O", 0.252, 0.6212, 0.7264], ["O", 0.1748, 0.0387, 0.7099], ["O", 0.7145, 0.8443, 0.7125], ["Si", 0.6901, 0.6812, 0.623], ["O", 0.8951, 0.2194, 0.8707], ["O", 0.4819, 0.7778, 0.6556], ["O", 0.013, 0.1489, 0.916], ["Si", 0.8712, 0.7572, 0.7743], ["O", 0.8536, 0.5322, 0.9231], ["O", 0.5943, 0.4204, 0.8254], ["In", 0.6216, 0.7858, 0.8962], ["O", 0.8162, 0.1844, 0.6093], ["O", 0.4589, 0.356, 0.674], ["O", 0.9394, 0.3431, 0.9179], ["O", 0.658, 0.3292, 0.6111], ["O", 0.4969, 0.1368, 0.8999], ["Si", 0.4397, 0.1746, 0.7543], ["O", 0.3692, 0.1959, 0.9686], ["O", 0.2809, 0.6637, 0.7831], ["O", 0.1614, 0.2879, 0.9627], ["O", 0.3338, 0.1443, 0.6091], ["O", 0.5949, 0.19, 0.6744], ["Si", 0.336, 0.6238, 0.7551], ["O", 0.7271, 0.6814, 0.7538], ["O", 0.6625, 0.1249, 0.8387], ["O", 0.5426, 0.5814, 0.8637], ["O", 0.8269, 0.6759, 0.6091], ["O", 0.8201, 0.3147, 0.7694], ["Si", 0.6216, 0.7127, 0.7344], ["O", 0.6663, 0.8511, 0.9666], ["Si", 0.9173, 0.3195, 0.6302], ["Si", 0.5044, 0.3434, 0.9556], ["O", 0.1978, 0.3145, 0.6096], ["O", 0.5721, 0.1565, 0.7439], ["O", 0.0148, 0.8055, 0.921], ["In", 0.4994, 0.9651, 0.6707], ["O", 0.1581, 0.1466, 0.66], ["Si", 0.4897, 0.2823, 0.8937], ["O", 0.6676, 0.9735, 0.9187], ["Si", 0.3131, 0.6587, 0.6483], ["O", 0.0144, 0.0398, 0.6116], ["Si", 0.6699, 0.993, 0.9516], ["Si", 0.7461, 0.2184, 0.7425], ["O", 0.4151, 0.8849, 0.7086], ["Si", 0.1678, 0.9083, 0.9351], ["Si", 0.5742, 0.9508, 0.8448], ["Si", 0.302, 0.7037, 0.9305], ["O", 0.3204, 0.462, 0.7555], ["O", 0.5043, 0.4858, 0.9675], ["Si", 0.1516, 0.9247, 0.7347], ["O", 0.3026, 0.6688, 0.6135], ["In", 0.8943, 0.9855, 0.8306], ["O", 0.987, 0.488, 0.9659], ["Si", 0.9742, 0.491, 0.9323], ["O", 0.5105, 0.739, 0.7529], ["Si", 0.3885, 0.9723, 0.8909], ["Si", 0.7593, 0.2447, 0.6828], ["Si", 0.2568, 0.7463, 0.7055], ["Si", 0.244, 0.0906, 0.8572], ["Si", 0.1396, 0.1511, 0.6941], ["O", 0.4699, 0.9095, 0.8727], ["O", 0.0044, 0.2507, 0.6455], ["O", 0.5101, 0.5605, 0.716], ["O", 0.41, 0.6906, 0.9102], ["O", 0.9715, 0.0893, 0.7028], ["O", 0.3543, 0.132, 0.8303], ["O", 0.3259, 0.3579, 0.8184], ["O", 0.8789, 0.6192, 0.7891], ["O", 0.1983, 0.0717, 0.9302], ["O", 0.7434, 0.0785, 0.684], ["O", 0.3265, 0.6874, 0.9636], ["In", 0.9817, 0.6371, 0.8304], ["O", 0.4313, 0.2994, 0.737], ["O", 0.2913, 0.022, 0.7555], ["O", 0.8095, 0.1381, 0.9655], ["O", 0.1824, 0.78, 0.8198], ["O", 0.487, 0.3538, 0.9228], ["O", 0.8077, 0.314, 0.7135], ["O", 0.9985, 0.0088, 0.9659], ["O", 0.6947, 0.6768, 0.656], ["O", 0.8663, 0.3981, 0.8307], ["O", 0.8191, 0.6444, 0.851], ["O", 0.0824, 0.0475, 0.8514], ["Si", 0.2996, 0.7254, 0.8153], ["O", 0.1768, 0.8542, 0.6092], ["Si", 0.3682, 0.4023, 0.7285], ["O", 0.911, 0.1743, 0.8176], ["Si", 0.8419, 0.236, 0.8396], ["O", 0.2334, 0.3136, 0.7076], ["O", 0.1405, 0.7847, 0.7194], ["O", 0.4669, 0.8624, 0.8191], ["O", 0.8369, 0.6806, 0.9648], ["O", 0.5283, 0.9991, 0.9653], ["Si", 0.6532, 0.5235, 0.8556], ["In", 0.4888, 0.5548, 0.6695], ["In", 0.518, 0.2781, 0.6434], ["O", 0.3065, 0.8788, 0.9208], ["O", 0.996, 0.4672, 0.6115], ["O", 0.5384, 0.5331, 0.6108], ["O", 0.174, 0.8541, 0.9661], ["O", 0.6812, 0.8183, 0.6095], ["O", 0.2516, 0.9618, 0.8744], ["O", 0.7339, 0.698, 0.9133], ["Si", 0.0976, 0.1848, 0.6319], ["O", 0.3468, 0.0163, 0.6537], ["O", 0.2198, 0.6982, 0.6718], ["Si", 0.322, 0.9908, 0.6212], ["O", 0.6895, 0.8975, 0.8542], ["Si", 0.851, 0.6806, 0.9304], ["Si", 0.8044, 0.0201, 0.7101], ["Si", 0.0957, 0.1371, 0.9433], ["O", 0.1693, 0.3855, 0.8862], ["O", 0.8511, 0.3533, 0.6578], ["O", 0.7776, 0.0847, 0.7389], ["O", 0.6318, 0.3949, 0.8768]]}, "definitions": "The barrier for holes is the channel's valence edge less the insulator's, and that for electrons is the insulator's conduction edge less the channel's. By our own rule, the glass's valence edge passes over one filled level for every 20 anions, which in oxides usually puts it 0.2 to 0.7 eV under the highest, and with nitrogen can put it further. Its conduction edge passes over up to as many empty levels that are spread over fewer than ten atoms.", "run_times": ["r²SCAN and HSE06 on the channel's crystal (8 atoms): 8 s on 16 vCPUs (Intel Xeon).", "melt, quench and vibrations of the glass with PET-MAD, 6 runs (116 atoms): 4,463 to 4,695 s each on 4 vCPUs (AMD EPYC).", "r²SCAN relaxation of the glass in the DFT code, 6 runs (116 atoms): 132 to 743 s each on 16 vCPUs (AMD EPYC, Intel Xeon).", "levels of the glass in the DFT code, once with HSE06 and twice with dielectric-dependent PBE0, 6 runs (116 atoms): 223 to 407 s each on 16 vCPUs (AMD EPYC).", "melt and quench of the insulator on the channel with PET-MAD, 10 runs (296 atoms): 887 to 1,722 s each on 16 vCPUs (AMD EPYC, Intel Xeon).", "r²SCAN relaxation of the stack in the DFT code, 10 runs (392 atoms): 212 to 530 s each on 16 vCPUs (AMD EPYC, Intel Xeon)."]}